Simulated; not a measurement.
{"formula": "WSeS", "space_group": "P-3m1", "property": "point defect", "of": {"defect": "S vacancy"}, "method": {"name": "DD-RSH-CAM supercell at one k-point, with the atoms held where r²SCAN+rVV10 left them after a search in PBEsol, and corrected for its size", "program": "VASP 6.6.1, with our DFT code for the band gap and the permittivities, and pydefect 0.10.1 for the correction", "known_error": "Seven anion vacancies' levels were 0.2 eV from measured ones on average."}, "notes": ["Charges from +2 to −2 were calculated, in a supercell of 54 atoms whose images lie 9.7 Å apart. There, at one mean-value k-point, away from Γ, VASP relaxed nine defect structures with PBEsol, and then, with r²SCAN+rVV10, the best at each charge that the defect held. A relaxation stops, often at its first step in the second functional, once it is predicted to gain under 4 meV more in the first or 8 meV in the second, and that gain is counted. One that runs out of steps may have up to 50 meV left. The size correction (after Kumagai and Oba) uses a static permittivity of 5.9 to 14.1 by axis."], "caution": "The crystal's structure or ground state is in some doubt; see the notes after the results.", "values": {"host_band_gap_eV": 1.4, "stable_charges": [0, -1], "transition_levels": [{"charges": "0/-1", "above_valence_band_eV": 1.25, "below_conduction_band_eV": 0.15}]}, "structure": {"cell": {"a": 3.234, "c": 12.83}, "sites": [["W", "2d", "1/3", "2/3", 0.2402], ["Se", "2d", "1/3", "2/3", 0.6274], ["S", "2d", "1/3", "2/3", 0.879]], "relaxed_in": "r²SCAN+rVV10", "starting_structure": "a calculated one from the Materials Project"}, "ground_state": {"method": "r²SCAN+rVV10", "program": "our DFT code", "energy_above_hull_meV_per_atom": 11, "magnetic_order": "none"}, "notes_on_the_results": {"notes": ["VASP then ran DD-RSH-CAM on three of the defect's structures and on the perfect cell, with the atoms held. Those are the states that were stable in r²SCAN or might become so, and the hybrid hasn't tested any other charge. The valence-band top is the perfect cell's highest level, moved by r²SCAN's step from its k-point to the true top, and the gap of 1.4 eV is DD-RSH-CAM's by our DFT code. These values leave out spin–orbit coupling, which narrows the ground state's gap by 0.05 eV. DD-RSH-CAM's share of exact exchange falls from 100% at short range to 9% at long range, which is the inverse of the crystal's electronic permittivity, and is half way between at 0.4 Å. Where a band edge is made of d levels whose shell isn't full, DD-RSH-CAM's gap can be far too wide: by 1 to 3 eV in the monoxides from MnO to NiO (Liu et al., 2020, J. Phys.: Condens. Matter 32, 015502). In our tests it is 0.7 eV too wide in TiO₂, whose shell is empty, and in LiCoO₂, whose cobalt has no moment, it is 6.5 eV where HSE06 gives 4.2.", "As the Fermi level rises through the gap, the defect's charge goes from 0 to −1. (0/−1) lies 1.25 eV above the valence-band top and 0.15 eV below the conduction-band bottom. No positive state was found to be stable in the gap.", "Counting from the valence-band top, the study from r²SCAN+rVV10's energies, in HSE06's gap of 1.4 eV, has (0/−1) at 1.17 eV. That puts (0/−1) 0.22 eV below HSE06's conduction-band bottom.", "At a charge of 0, its 3 nearest W (at first 2.41 Å away) move about 0.05 Å inwards. At a charge of −1, with one unpaired electron and 77% of the atoms' spin on two W, its 3 nearest W (at first 2.41 Å away) move about 0.05 Å inwards.", "The remaining notes are on the crystal's structure and ground state.", "Only estimates put some other structures of this formula higher, so one may still be lower. They rest on stored DFT results in VASP's r²SCAN+rVV10, shifted by a fit to the scale of our DFT code's r²SCAN+rVV10. Only the shift depends on structures that a learned potential relaxed.", "At its size, the gap in r²SCAN+rVV10 is typically 20 to 40% too narrow, by our tests, and can be under half the real one."]}, "run_times": {"this_property": ["Our DFT code, r²SCAN DFPT permittivity and Born charges with their ground state (6 atoms, 225 k-points, further k-points of its own for the field's response): 11 s on 16 vCPUs (AMD EPYC).", "Our DFT code, RPA@r²SCAN dielectric matrix at one q-point with its ground state (6 atoms, 9 k-points, 1,043 empty bands, 150 eV screening cutoff): 8 s on 16 vCPUs (AMD EPYC).", "Our DFT code, DD-RSH-CAM single point, 2 runs (6 atoms, 225 k-points): 32 to 40 s each on 16 vCPUs (AMD EPYC).", "Our DFT code, DD-RSH-CAM's screened stand-in single point with band energies (6 atoms, 225 k-points, bands at 3 k-points): 79 s on 16 vCPUs (AMD EPYC).", "Our DFT code, r²SCAN single point, 2 runs (6 atoms): 6 s (98 k-points) and 8 s (432 k-points) on 4 vCPUs (AMD EPYC).", "Our DFT code, r²SCAN single point with band energies, 4 runs (6 atoms): from 5 s (225 k-points, bands at 4 k-points) to 11 s (98 k-points, bands at 96 k-points) on 4 vCPUs (AMD EPYC), summing to 30 s.", "Our DFT code, HSE06 single point with band energies (6 atoms, 225 k-points, bands at 4 k-points): 71 s on 16 vCPUs (Intel Xeon).", "Our DFT code, r²SCAN DFPT Γ-point phonons, permittivity and Born charges with their ground state (6 atoms, 225 k-points, further k-points of its own for the field's response): 32 s on 4 vCPUs (AMD EPYC 9R45).", "pydefect, finite-size charge corrections, 11 runs: 2 to 3 s each on 4 vCPUs, summing to 24 s.", "Its runs, timed or not, include those on the perfect crystal, and the semilocal search for the defect's structures."]}}